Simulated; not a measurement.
{"title": "Electromigration: the electrons' wind on dissolved Ti as it jumps into a vacancy of Mo", "method": "Plane-wave PAW DFT, at 570 eV with a Fermi–Dirac smearing of 0.1 eV and no spin–orbit coupling, in a cell of 64 sites at the cold lattice. r²SCAN relaxed this named jump's ends, from shaken starts, and its path, by a nudged elastic band of five images, and searched its start and top for lower electronic states. Other routes through the crystal weren't searched here. On a spline through that band, and with no further relaxation, 9 images (half of them by symmetry) gave self-consistent Hamiltonians on 5×5×5 k-points, which the program projected on s, p and d orbitals on 2×2×2. The highest energy is that of a parabola through the top three. The wind is from our own script, and not from that program. It sets each Hamiltonian into the infinite crystal, solves for the scattered waves at the Fermi level (broadened by 0.06 eV) to all orders, fills them as a current would with one relaxation time for all, and sums their work on the atom and its yielding neighbours. Between images it interpolates the Hamiltonians by a cubic, and takes more points of that wherever the force peaks. PBEsol, RPBE and LAK take the same path, scaled to each one's own volume of the crystal, and start from the same spin state. This is a jump in the bulk, whereas atoms in a thin line mostly move along its boundaries and faces. LAK's energies aren't given.", "our tests": "From cells of 64 sites to ones of 108 or 125, r²SCAN's K changed by 1 to 11% for the own atoms of Al, Cu and Mo, by 9 µΩ·cm (over half of a value near zero) for Rh's, and by 40% for Ni in NiAl. From about 100 sites to twice as many, it changed by 7% for that jump and by 4% for one of Al in CuAl2. Twice as many images changed it by 2% or less for Mn in Cu and Nb in Al3Nb, by 3 and 12 µΩ·cm (17% and nearly all, of values near zero) for Ir in IrAl and Rh in RhSi, and by 6 to 48% for Co in Cu, Rh, Ir, W and Co2Si, whose electronic state seems to switch on the way. A band of 11 images changed it by at most 5% in five crooked jumps, and twice the broadening raised Mo's by 11%. On unrelaxed jumps in PBEsol, a rough second route through the program's own linear response gave the force at the top within about 15% in Cu and Al and 35% in Mo. The single relaxation time is untested, and matters most where electrons and holes nearly cancel.", "lab check": "This method missed its lab check. Against 14 firmly measured effective charges times resistivities, nearly all in noble or simple metals, the main method had the wrong sign in 1 (sodium, whose cold cell distorted), and erred by a factor of 1.7 on average, with a wrong sign counted as tenfold. Against 14 less certain ones it had the wrong sign in 4, and the factor was 3.3. In transition metals its sign was wrong in 3 of 4. Most measurements include the direct force, and laboratories differ severalfold. We found none for Ru, Mo, Rh, Ir, W or a compound.", "host": {"formula": "Mo", "structure": "bcc", "space group": "Im-3m (229)", "a, b and c in r²SCAN, Å": [3.151, 3.151, 3.151]}, "jump": {"sites": "from the Mo site to another", "length, Å": 2.73, "in units of a, b and c": [0.5, 0.5, 0.5]}, "result": {"about": "K is the current's work over the whole jump, divided by the jump's length, the charge e and the current density. It's negative where the atom is pushed along the electrons' flow, towards the anode, and K over the metal's resistivity is the wind's part of this jump's effective charge Z*. The field's direct force isn't in it. An element's measured Z* combines all the jumps that carry it through the crystal, and a solute's also has the flow of vacancies around it.", "the wind's coefficient K, in µΩ·cm, for a current along the jump": {"r²SCAN": 61, "PBEsol": 66, "RPBE": 66, "LAK": 62}, "K with the Fermi level 0.05 eV lower and higher, in r²SCAN": [59, 64], "direction": "As calculated, with the current along the jump, the wind pushes it against the electrons' flow in each method, and their range is 8% of their mean. K's real sign may be the opposite, since this method often had the wrong sign against the few, uncertain measurements in transition metals.", "the size of its mean force at 10 MA/cm², in r²SCAN, eV/µm": 0.061, "the highest energy over the start, with no current, eV": {"r²SCAN": 1.23, "PBEsol": 1.13, "RPBE": 1.06}, "rates": {"about": "The common logarithm of (kT/h) exp(−E/kT), per second, for this jump once the vacancy is there, with the highest energy as E. The prefactor is assumed, so it may be a power of ten or two off. In our tests, larger cells changed such barriers by up to 7%, or by up to about 2.5 powers of ten at 105 °C.", "105 °C": {"r²SCAN": -3.5, "PBEsol": -2.2, "RPBE": -1.2}, "400 °C": {"r²SCAN": 3.9, "PBEsol": 4.7, "RPBE": 5.2}}}, "along the path, in r²SCAN": {"the atom's progress along the jump at each image, Å": [0.07, 0.37, 0.69, 1.03, 1.36, 1.7, 2.04, 2.36, 2.65], "energy at each image, eV": [0.0, 0.24, 0.77, 1.15, 1.23, 1.15, 0.77, 0.24, 0.0], "K in each stretch between images, µΩ·cm": [109, 27, 42, 87, 86, 42, 27, 109], "its nearest atoms in r²SCAN, Å": {"at the start": ["3 Mo at 2.72", "3 Mo at 2.75", "1 Mo at 2.83", "3 Mo at 3.09", "3 Mo at 3.17"], "at the top": ["6 Mo at 2.68"]}, "the whole defect's resistivity, µΩ·cm per at.%": {"by our script, with Ziman's formula, along the jump": {"at the start": 8.13, "at the middle image": 10.0}, "at the start, as a mean over directions": {"by that formula": 8.64, "by the program's own solver, in r²SCAN": 7.05}}}, "series": ["The electrons' wind on dissolved Ti in conductors for wiring", "The electrons' wind on atoms that jump 2.73 Å into a vacancy of Mo"], "structures, in r²SCAN": {"crystal": {"primitive vectors, Å": [[-1.5755, 1.5755, 1.5755], [1.5755, -1.5755, 1.5755], [1.5755, 1.5755, -1.5755]], "atoms, Å": ["Mo 0 0 0"], "supercell, in primitive vectors": [[4, 0, 0], [0, 4, 0], [0, 0, 4]]}, "the jump's two sites, Å": [[0.0, 0.0, 0.0], [1.5755, 1.5755, 1.5755]], "the atom and its nearest at the start, from its first site": ["Ti 0.042 0.043 0.042", "Mo 1.594 1.596 -1.567", "Mo -1.567 1.596 1.595", "Mo 1.595 -1.567 1.596", "Mo -1.573 1.579 -1.574", "Mo 1.579 -1.573 -1.572", "Mo -1.573 -1.574 1.578", "Mo -1.589 -1.589 -1.589", "Mo 3.131 0.008 0.009", "Mo 0.006 3.132 0.006", "Mo 0.008 0.006 3.132", "Mo -3.132 -0.001 -0.002", "Mo -0.001 -3.13 -0.001", "Mo -0.001 0 -3.132", "Mo 0.019 3.137 3.136", "Mo 3.138 3.139 0.018", "Mo 3.139 0.018 3.138"], "the atom and its nearest at the top, from its first site": ["Ti 0.788 0.788 0.788", "Mo 1.613 1.615 -1.625", "Mo -0.037 -0.039 3.201", "Mo 3.201 -0.038 -0.04", "Mo -1.626 1.613 1.615", "Mo 1.613 -1.627 1.617", "Mo -0.038 3.202 -0.041", "Mo 1.567 -1.539 -1.537", "Mo 0.009 3.115 3.113", "Mo -1.541 1.568 -1.539", "Mo 3.116 0.008 3.115", "Mo -1.541 -1.542 1.567", "Mo 3.116 3.117 0.009", "Mo 1.574 4.677 1.574", "Mo 1.575 1.574 4.677", "Mo 0.002 -3.101 0.001", "Mo 0.001 0.002 -3.102", "Mo -3.102 0.002 0", "Mo 4.678 1.573 1.576", "Mo 3.148 3.147 3.149", "Mo -1.572 -1.572 -1.574"]}, "run_times": ["r²SCAN relaxation of the perfect crystal (1 atoms): 5 s on 8 vCPUs (AMD EPYC).", "r²SCAN relaxations and nudged elastic band in the DFT code (63 atoms): 5,398 s on 16 vCPUs (Intel Xeon).", "r²SCAN single points along a jump, with their models in local orbitals, in the DFT code (63 atoms): 723 s on 16 vCPUs (AMD EPYC).", "PBEsol stresses of the perfect crystal, for its volume, in the DFT code (1 atoms): 10 s on 8 vCPUs (AMD EPYC).", "PBEsol single points along a jump, with their models in local orbitals, in the DFT code (63 atoms): 648 s on 16 vCPUs (AMD EPYC).", "RPBE stresses of the perfect crystal, for its volume, in the DFT code (1 atoms): 6 s on 8 vCPUs (AMD EPYC).", "RPBE single points along a jump, with their models in local orbitals, in the DFT code (63 atoms): 1,487 s on 16 vCPUs (Intel Xeon).", "LAK stresses of the perfect crystal, for its volume, in the DFT code (1 atoms): 7 s on 8 vCPUs (AMD EPYC).", "LAK single points along a jump, with their models in local orbitals, in the DFT code (63 atoms): 744 s on 16 vCPUs (AMD EPYC).", "r²SCAN residual resistivity in the DFT code (63 atoms): 94 s on 16 vCPUs (AMD EPYC)."]}